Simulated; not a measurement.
{"formula": "Ag2CuPuO6", "space_group": "C2/m", "property": "relaxed structure and formation energy", "method": {"name": "r²SCAN", "program": "dft", "known_error": "On compounds of Pa to Cm in our tests, with or without rVV10, it missed over 50 measured formation enthalpies by 0.07 to 0.08 eV per atom and 147 volumes by 2.2% on average."}, "notes": ["A learned potential took the relaxation's first steps, and DFT finished it. No distortion of lower symmetry was looked for, except any that an order of spins or orbitals brings, so the crystal may be unstable against one.", "The values with spin–orbit coupling rest on a further run, with no atom moved and the spins started along c. All the others leave it out. With Pa to Cm we haven't tested the coupling's effect on the formation energy against measurement, and it can differ much between functionals and between programs.", "The hull is built from a list of measured and predicted phases of these elements, in the same method. Most of those were relaxed by a learned potential and then loosely by DFT, which in a few left the potential's cell as it was.", "In our tests the cohesive energies of 22 transition metals missed by 0.4 eV per atom on average, and a compound carries its elements' errors in proportion.", "In our tests the cohesive energies of Th to Cm missed by up to 1 eV per atom.", "The density takes Pu's mass number as 244.", "The states at the Fermi level are averaged over about 0.1 eV.", "A label such as O1 counts that element's sites, in the structure's order.", "The formation energy is relative to fcc Ag, fcc Cu, distorted δ-Pu (not its usual form, antiferromagnetic in r²SCAN, unlike the real metal) and O₂ molecules.", "Our list of phases has no other structure of this formula, so none was compared.", "r²SCAN binds monovalent Cu in oxides too weakly against divalent Cu and the metal, by about 0.1 eV for each Cu atom in our test against measurement. So it makes Cu₂O unstable against CuO and Cu, though the real one is stable.", "A partly filled 5f shell has several states in r²SCAN, and a calculation can end in one that is up to 0.1 eV per atom above the lowest, with another gap and another ranking of the magnetic orders.", "The moments on plutonium are the spins alone, without the orbital moment, which opposes the spin and is usually as large or larger. The real moments on plutonium, and their order, may be quite different, or they may vanish.", "Plutonium has no stable isotope, so this crystal is radioactive.", "Without a U, r²SCAN can turn an insulating oxide or halide with moments into a metal.", "r²SCAN can give a metal moments that are too large, or that the real one lacks, and can choose the wrong order."], "caution": "Some of these results are doubtful; see the notes after them.", "values": {"formation_energy_eV_per_atom": -1.235, "energy_above_hull_meV_per_atom": 77, "cohesive_energy_eV_per_atom": 4.23, "band_gap_eV": 0.0, "states_at_fermi_level_per_eV_per_atom": 0.24, "unenhanced_sommerfeld_coefficient_mJ_per_K2_per_mol_of_atoms": 0.55, "density_g_per_cm3": 7.85, "volume_Å3_per_atom": 13.1, "magnetic_order": "ferromagnetic", "kind_of_order_is_decided_in_this_method": true, "net_moment_μB_per_formula_unit": 1.01, "formation_energy_with_spin_orbit_eV_per_atom": -1.29, "band_gap_with_spin_orbit_eV": 0.0, "states_at_fermi_level_with_spin_orbit_per_eV_per_atom": 0.24, "dimensions_of_bonding": 3, "is_polar": false, "nearest_neighbours_Å": {"Cu–O": 1.84, "Pu–O": 1.84, "Ag–O": 2.23}, "neighbours": {"Ag": "8 O (5 at 2.23 to 2.50 and 3 at 2.96 to 3.03 Å) [2 more O at 3.57 Å]", "Cu": "4 O at 1.84 Å [CuO₄ square]", "Pu": "6 O (2 at 1.84 and 4 at 2.13 Å, the nearest two 180° apart) [PuO₆ octahedron, uneven bonds]", "O1": "1 Pu at 1.84 Å and 4 Ag (1 at 2.23, 2 at 2.96 and 1 at 3.03 Å)", "O2": "1 Cu at 1.84 Å, 1 Pu at 2.13 Å and 2 Ag at 2.33 and 2.50 Å"}, "shortest_distances_of_other_pairs_Å": {"Ag–Cu": 3.24, "Ag–Pu": 3.34, "Ag–Ag": 3.4, "Cu–Pu": 3.68}, "lowest_mixture_of_other_formulas": [{"formula": "AgCuO2", "space_group": "P6_3/mmc", "share_of_atoms": 0.4, "formation_energy_eV_per_atom": -0.511}, {"formula": "PuO2", "space_group": "Fm-3m", "share_of_atoms": 0.3, "formation_energy_eV_per_atom": -3.581, "structure_is_from": "the Materials Project"}, {"formula": "AgO", "space_group": "P2_1/c", "share_of_atoms": 0.2, "formation_energy_eV_per_atom": -0.156, "structure_is_from": "the Materials Project"}, {"formula": "O2", "space_group": "C2/m", "share_of_atoms": 0.1, "formation_energy_eV_per_atom": -0.028, "structure_is_from": "the Materials Project"}], "energy_above_that_mixture_meV_per_atom": 77}, "structure": {"cell": {"a": 10.7, "b": 5.497, "c": 4.899, "beta": 114.55}, "sites": [["Ag", "4i", 0.2326, 0, 0.6849], ["Cu", "2a", 0, 0, 0], ["Pu", "2d", 0, 0.5, 0.5], ["O", "4i", 0.3293, 0, 0.1844], ["O", "8j", 0.0754, 0.2304, 0.2951]], "relaxed_in": "r²SCAN", "before_relaxation": {"source": "a calculated one from the Alexandria database", "space_group": "C2/m", "cell": {"a": 11.021, "b": 5.552, "c": 4.985, "beta": 115.54}, "sites": [["Ag", "4i", 0.2368, 0, 0.6789], ["Cu", "2a", 0, 0, 0], ["Pu", "2d", 0, 0.5, 0.5], ["O", "4i", 0.3305, 0, 0.1757], ["O", "8j", 0.0749, 0.2313, 0.2998]]}}, "notes_on_the_results": {"notes": ["Through its 8 O, Ag shares faces with 2 Ag and 1 Pu, edges with 2 Ag, 1 Cu and 2 Pu, and corners with 4 Ag, 2 Cu and 1 Pu. Through its 4 O, Cu shares edges with 2 Ag, and corners with 4 Ag and 4 Pu. Through its 6 O, Pu shares faces with 2 Ag, edges with 4 Ag, and corners with 2 Ag and 4 Cu.", "The AgCuO₂ in the mixture lies 28 meV per atom below a measured form, which is in space group C2/m (COD 1509290).", "It has no gap, as the valence and conduction bands overlap, by at least 0.49 eV. r²SCAN puts the filled 5f levels of plutonium too high and the empty ones too low, which can close a gap, and then makes its magnetic order unreliable.", "With spin–orbit coupling it has no gap, as the valence and conduction bands, of both spins together, overlap by at least 0.43 eV. Without it there is none, as they overlap by at least 0.49 eV. The two overlaps come from different k-points, so a change in them needn't all be the coupling's."]}, "run_times": {"relaxation_and_ground_state": ["The learned potential PET-OMat, first guess at the structure, which DFT may not use (10 atoms): 7 s on 4 vCPUs (Intel Xeon).", "r²SCAN single point, 7 runs (10 atoms): from 13 s (216 k-points, light settings) to 81 s (216 k-points, spin-polarised, light settings) on 4 vCPUs, summing to 4.4 min.", "r²SCAN single point, 23 runs (spin-polarised): from 18 s (10 atoms, 240 k-points, light settings) to 6.3 min (20 atoms, 120 k-points, light settings) on 16 vCPUs, summing to 36 min.", "r²SCAN single point (40 atoms, 54 k-points, spin-polarised, light settings): 5.8 min on 32 vCPUs (AMD EPYC).", "r²SCAN relaxation (10 atoms, 300 k-points, spin-polarised, 8 steps): 1.9 min on 16 vCPUs (Intel Xeon).", "r²SCAN single point with band energies, 5 runs (10 atoms, 720 k-points, spin-polarised): from 48 s (bands at 14 k-points) to 1.9 min (bands at 468 k-points) on 16 vCPUs (Intel Xeon), summing to 6.0 min.", "r²SCAN single point with density of states (10 atoms, 147 k-points, 1,176-point k-mesh for the density of states, spin-polarised): 29 s on 16 vCPUs (Intel Xeon).", "r²SCAN+SOC single point with density of states (10 atoms, 147 k-points, 1,176-point k-mesh for the density of states): 3.3 min on 16 vCPUs (Intel Xeon).", "r²SCAN+SOC single point with band energies (10 atoms, 147 k-points, bands at 16 k-points): 52 s on 16 vCPUs (AMD EPYC).", "Together these used 16 vCPU-hours."]}}